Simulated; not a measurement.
{"formula": "LiZr3Ir4", "space_group": "I4/mmm", "property": "plasma frequency and Fermi velocity", "method": {"name": "r²SCAN", "program": "The DFT code and BoltzTraP2 26.3.1", "known_error": "In our tests on 28 metals, its plasma frequencies missed the measured ones by 13% in the median and were mostly too high, most of all in the magnets Fe and FeSn, at 1.7 and 2.6 times the measured."}, "notes": ["BoltzTraP2 interpolated the bands from 957 irreducible k-points. The sums over the Fermi surface are at 300 K, without spin–orbit coupling. The plasma frequency is Drude's, unscreened. All electrons are taken to have one mean free path λ, which isn't calculated. Correlations that make electrons heavier are left out."], "values": {"plasma_frequency_eV": 5.02, "rms_fermi_velocity_1e5_m_per_s": 7.01, "resistivity_times_mean_free_path_1e-16_ohm_m2": 14.4, "lowest_plasma_frequency_eV": 3.52, "highest_plasma_frequency_eV": 7.13, "resistivity_times_mean_free_path_along_best_axis_1e-16_ohm_m2": 7.51, "resistivity_times_mean_free_path_along_worst_axis_1e-16_ohm_m2": 26.4}, "structure": {"cell": {"a": 4.412, "c": 13.683}, "sites": [["Li", "2a", 0, 0, 0], ["Zr", "2b", 0, 0, 0.5], ["Zr", "4e", 0, 0, 0.2444], ["Ir", "8g", 0, 0.5, 0.1233]], "relaxed_in": "r²SCAN", "starting_structure": "a calculated one from the Alexandria database"}, "ground_state": {"method": "r²SCAN", "program": "dft", "energy_above_hull_meV_per_atom": 31, "magnetic_order": "none"}, "notes_on_the_results": {"notes": ["The plasma frequency is 3.52 eV in the ab plane and 7.13 along c, with a root mean square of 5.02. On their own k-mesh, these sums have 0.33 states per eV and atom at the Fermi level.", "The resistivity times λ is 26.4 × 10⁻¹⁶ Ω m² in the ab plane and 7.51 along c, with a harmonic mean of 14.4."]}, "run_times": {"this_property": ["r²SCAN single point with band energies, 2 runs (8 atoms, 400 k-points): 17 s (bands at 65 k-points) and 23 s (bands at 161 k-points) on 4 vCPUs (Intel Xeon).", "r²SCAN single point with band energies, 5 runs (8 atoms, 400 k-points): from 10 s (bands at 320 k-points) to 30 s (bands at 957 k-points) on 16 vCPUs (Intel Xeon), summing to 89 s.", "BoltzTraP2, band interpolation and Boltzmann transport, 4 runs (8 atoms, 6 bands): from 7 s (65 irreducible k-points) to 12 s (957 irreducible k-points) on 4 vCPUs (AMD EPYC), summing to 36 s.", "Together these used 29 vCPU-minutes."]}}